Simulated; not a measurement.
{"formula": "IrBiSb", "space_group": "P2_1/c", "property": "optical response and colour of a metal", "method": {"name": "r²SCAN", "program": "dft", "known_error": "In our tests on 21 metals, its reflectance near 633 nm missed the measured one by 4 percentage points in the median, but by 19 to 28 in copper, TiN and AuAl₂, and in an earlier test by 38 in VN."}, "notes": ["The spectrum is that of independent particles, without local fields or spin–orbit coupling. The free electrons' damping isn't calculated, but taken as 0.1 eV. The transitions between bands are smeared by 0.1 eV, and their lifetimes, which would smooth peaks and dips, are left out.", "A reflectance is a flat surface's at normal incidence, and the colour is that of its mirror reflection in daylight. They and ε are means over polarisations. The film is free-standing and has that mean ε, and the sunlight is AM1.5G. The sphere is far smaller than the wavelength, and a value for a range is a mean over photon energy. The dip is the lowest clear local minimum from 390 to 750 nm, and its place is only rough.", "The remaining notes are on the crystal's structure and ground state.", "The crystal lies 73 meV per atom above another structure of this formula, one from Alexandria in space group P2_1/c too but with its atoms arranged differently."], "structure": {"cell": {"a": 6.6, "b": 5.805, "c": 7.591, "beta": 96.49}, "sites": [["Ir", "4e", 0.214, 0.0007, 0.116], ["Bi", "4e", 0.4345, 0.731, 0.8992], ["Sb", "4e", 0.0628, 0.1861, 0.3891]], "relaxed_in": "r²SCAN", "starting_structure": "a calculated one from the Alexandria database"}, "values": {"unscreened_plasma_energy_of_free_electrons_eV": null, "polarisation_of_plasmon_and_onset": "none, as they are those of the mean ε", "lowest_plasmon_eV": null, "interband_onset_eV": null, "reflectance_percent": {"450 nm": 53, "550 nm": 50, "633 nm": 50, "650 nm": 50}, "permittivity_at_633_nm": {"ε1": 13, "ε2": 21}, "dip_in_reflectance": {"wavelength_nm": 580, "reflectance_percent": 49}, "interband_ε2": {"0.5 eV": 26, "0.75 eV": 27, "1 eV": 26, "1.25 eV": 24, "1.5 eV": 26, "2 eV": 21, "3 eV": 23, "5 eV": 10}, "colour_CIELAB": {"L*": 76, "a*": 1, "b*": -2, "C*": 2}, "sunlight_absorbed_by_an_opaque_piece_percent": 48, "daylight_through_a_10_nm_film_percent": 19, "width_of_hyperbolic_range_eV": 0.0, "absorption_of_a_small_sphere_in_water_um2_per_um3": {"400 to 700 nm": 8.6, "700 to 1350 nm": 3.4}, "mean_interband_ε2_from_800_to_2500_nm": 26}, "ground_state": {"method": "r²SCAN", "program": "dft", "energy_above_hull_meV_per_atom": 73, "magnetic_order": "none"}, "notes_on_the_results": {"notes": ["In this method it is a semimetal, whose few free carriers depend on how the Fermi level is smeared. Their plasma energy comes out about 1.4 eV (1.6 along b, 1.4 at 17° from a and 1.1 at 24° from c), which is too rough to count as a value, and the plasmon gets none either.", "Up to 8 eV, the mean ε₂ of the transitions between bands has local peaks of 30 at 0.6 eV and 24 at 2.8 eV. It is already over 1 at 0.3 eV, the lowest energy that is looked at, so no onset is given.", "At 633 nm, depending on the polarisation, the reflectance runs from 48 to 52%, a contrast of 4 points.", "The absorption of a small sphere of it in water has no strong, clear peak between 0.5 and 5 eV, but rises to 54 μm² per μm³ by 5 eV. The sphere's plasmon needs ε₁ near −3.5 and a small ε₂.", "From 3.22 eV to 3.63 eV, ε₁ is negative for one polarisation and positive for another. But to count as hyperbolic it has to be larger in size than ε₂ in both, and no such range is 0.05 eV wide. Within that stretch it comes nearest at 3.46 eV, where ε is −2.6 + 20i at 24° from a and 2.8 + 21i at 30° from c."]}, "run_times": {"this_property": ["r²SCAN single point with independent-particle optics (12 atoms, 200 k-points, 100-point k-mesh for the optics, 196 bands, k·p interpolation between the k-points): 1.8 min on 16 vCPUs (Intel Xeon)."]}}